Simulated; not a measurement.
{"formula": "ZnIn2S4", "space_group": "Fd-3m", "property": "point defect", "of": {"defect": "interstitial In"}, "method": {"name": "r²SCAN supercell at one k-point, searched from several starting structures in PBEsol, corrected for its size, and set against HSE06's band edges", "program": "VASP 6.6.1, with our DFT code for the band edges and the permittivity, and pydefect 0.10.1 for the correction"}, "notes": ["The remaining notes are on the crystal's structure and ground state.", "The gap in r²SCAN is typically 20 to 30% too narrow, by our tests."], "structure": {"origin_choice": 2, "cell": {"a": 10.641}, "sites": [["Zn", "8a", 0.125, 0.125, 0.125], ["In", "16d", 0.5, 0.5, 0.5], ["S", "32e", 0.254, 0.254, 0.254]], "relaxed_in": "r²SCAN", "starting_structure": "a calculated one from the Materials Project"}, "values": {"host_band_gap_eV": 2.36, "stable_charges": [3, 2, 1, -1], "further_charges_may_be_stable": true, "transition_levels": [{"charges": "+3/+2", "above_valence_band_eV": 1.4, "below_conduction_band_eV": 0.96}, {"charges": "+2/+1", "above_valence_band_eV": 1.55, "below_conduction_band_eV": 0.81}, {"charges": "+1/-1", "above_valence_band_eV": 2.27, "below_conduction_band_eV": 0.09}], "formation_energy_with_fermi_level_at_valence_band_top_eV": {"+3": -2.39, "+2": -1.0, "+1": 0.55, "0": 2.87, "-1": 5.1}, "formation_energy_with_fermi_level_in_mid_gap_eV": 1.15, "growth_for_these_energies": {"favours_the_defect": "most", "chemical_potentials_from_elements_at_0_K_eV": {"In": -0.38}, "in_equilibrium_with": ["solid In₂S₃ from the Materials Project", "solid InS from the Materials Project"]}, "opposite_growth": {"chemical_potentials_from_elements_at_0_K_eV": {"In": -1.92}, "in_equilibrium_with": ["elemental S", "solid In₂S₃ from the Materials Project"], "adds_to_formation_energy_eV": 1.54}, "unpaired_electrons": {"+3": 0, "+2": 1, "+1": 0, "-1": 0}, "capture_of_a_carrier": {"charge_before": 2, "captures": "hole", "zero_phonon_line_eV": 1.4, "relaxation_energy_eV": 0.31, "mean_phonon_energy_meV": 35, "huang_rhys_factor": 8.9, "classical_barrier_to_nonradiative_capture_eV": 0.94, "emission_peak_if_radiative_eV": 1.08, "emission_width_at_300_K_eV": 0.32}}, "ground_state": {"method": "r²SCAN", "program": "our DFT code", "energy_above_hull_meV_per_atom": 0, "magnetic_order": "none"}, "notes_on_the_results": {"notes": ["Charges from +3 to −1 were calculated, in a supercell of 56 atoms whose images lie 10.6 Å apart. There, at one mean-value k-point, away from Γ, VASP relaxed 14 defect structures with PBEsol, and then, with r²SCAN, the best at each charge that the defect held. A relaxation stops, often at its first step in the second functional, once it is predicted to gain under 4 meV more in the first or 8 meV in the second, and that gain is counted. One that runs out of steps may have up to 50 meV left. The size correction (after Kumagai and Oba) uses a static permittivity of 13.0.", "Aligned by the mean electrostatic potential, HSE06's valence-band top lies 0.37 eV below r²SCAN's, and its conduction-band bottom 0.12 eV above r²SCAN's, whose gap is 1.87 eV with the supercell's settings. Unless it is said below, a deep level stays put while those edges move, so its depth changes by that edge's shift.", "The level (+1/−1) takes more than one electron at once, but there the charge 0 lies 0.05 eV higher, so near that a negative U isn't shown.", "At a charge of +3, it has 6 S at 2.48 to 2.83 Å and 1 Zn at 2.91 Å, and one Zn atom has moved 1.5 Å away from it. At a charge of +2, with one unpaired electron and 31% of the atoms' spin on one In, it has 6 S at 2.52 to 2.91 Å and 1 Zn at 2.90 Å, and one Zn atom has moved 1.5 Å away from it. At a charge of +1, it has 6 S at 2.58 to 2.96 Å and 2 Zn at 2.87 to 3.02 Å, and one Zn atom has moved 1.5 Å away from it. At a charge of −1, it has 6 S at 2.72 to 2.78 Å, and 2 Zn atoms have moved 1.6 to 1.8 Å away from it.", "From its element at 0 K, whatever else that would form, it costs 0.38 eV less.", "At a charge of +2 the defect can capture a hole from the valence-band top, which frees 1.40 eV. The atoms then move, by 1.4 amu^½ Å in mass-weighted distance, and give 0.31 eV to phonons, so the emission peaks at 1.08 eV. Of that relaxation, 0.15 eV is the correction for the cell's size, mostly for the ions' polarisation beyond it. The motion and its forces are only those within the cell. By the forces that set off that motion, the phonons' mean energy is 35 meV, and so the Huang–Rhys factor is 8.9. That makes the band 0.25 eV wide at half its height in the cold, and 0.32 eV at 300 K. The two states' parabolas cross 0.94 eV up, which is the classical barrier to capture without light. Any error in HSE06's gap passes into these energies. Stiff modes rule the phonons' mean energy, so the Huang–Rhys factor is a lower bound. In our tests in GaN, this method's emission peaks were 0.15 to 0.9 eV too low.", "With the Fermi level less than 0.80 eV above the valence-band top its energy is below zero, so it would form until it had pushed the Fermi level back.", "The size correction reaches 1.8 eV, so the energy at a charge of +3 is less sure. The level (+1/−1) lies so near the conduction-band bottom that the charge −1 may not be stable. The charge +2 is stable by only 0.08 eV, which is within this method's error, so it may not be stable at all. Each charge's spin was chosen at a k-point that splits degenerate levels, and in PBEsol unless another came close there, so a higher one may be the true one. Only its likeliest places were calculated, so a lower one may have been missed. Only the nearest neighbours are listed, so longer bonds may be left out."], "on_the_method": {"known_error": "This sort of defect wasn't checked systematically, but donors' levels deeper than 0.1 eV were 0.4 eV from measured ones on average, and anion vacancies' 0.6 eV; formation energies were 0.5 eV off for Schottky and Frenkel pairs, nearly all in halides, and a like calculation of neutral oxygen vacancies was 0.8 eV off."}}, "run_times": {"this_property": ["Our DFT code, r²SCAN single point (14 atoms, 3×3×3 k-mesh): 7 s on 4 vCPUs (Intel Xeon).", "Our DFT code, HSE06 single point with band energies (14 atoms, 3×3×3 k-mesh, bands at 1 k-point): 37 s on 16 vCPUs (Intel Xeon).", "Our DFT code, r²SCAN single point with band energies (14 atoms, 4×4×4 k-mesh, bands at 4 k-points): 8 s on 4 vCPUs (Intel Xeon).", "Our DFT code, r²SCAN DFPT Γ-point phonons, permittivity and Born charges with their ground state (14 atoms, 4×4×4 k-mesh, further k-points of its own for the field's response): 37 s on 16 vCPUs (AMD EPYC).", "pydefect, finite-size charge corrections, 17 runs: 2 to 3 s each on 4 vCPUs, summing to 48 s.", "Its runs, timed or not, include those on the perfect crystal, and any on an element, but not those behind its hull of competing phases."]}}